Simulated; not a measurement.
{"formula": "V4CrGa", "space_group": "C2/m", "property": "orbital make-up of the electronic states", "method": {"name": "r²SCAN, with Löwdin's projections of the states", "program": "our DFT code", "known_error": "In our tests on 61 crystals, our DFT code and VASP agreed within 0.05 eV on a centre and 1 point on a share nine times in ten, but another choice of orbitals often changes a share by 10 to 60% of itself, and typically moves a centre by 0.1 eV, or by 0.3 for an early metal's d and 0.7 for a metal's p."}, "notes": ["Our DFT code projects the states on free atoms' orbitals, made orthogonal by Löwdin's method, and our own script averages over energy, so counts and shares are approximate.", "A shell's centre is the mean energy of the middle 80% of its filled states, over all its element's atoms, and its marks are the means around their 10% and 90% points. Its count includes its share of the bonds, so a formally empty shell has one too.", "Energies are from the Fermi level, and states are counted down to −17 eV. A shell may have gaps between its marks, so its centre is a mean and needn't be a level. Weight in a distant band can pull a mark far out, and the centre too.", "Densities of states are of both spins, and are converged to about 5%, except beside narrow peaks and in dips. Those at the Fermi level are averaged over about 0.1 eV, so beside a steep edge they take in its tail.", "The rest of the states lies in shells that aren't named, such as most elements' outer s, or in no orbital, as between the atoms. Most metals' empty p shells aren't projected on, so their neighbours' counts and shares take in part of that weight.", "The remaining notes are on the crystal's structure and ground state.", "r²SCAN puts the magnetic metals Cr, Fe and Co too low in energy beside many of their compounds, so one that has been made can seem unstable, most of all where that element is among its competing phases.", "r²SCAN can give a metal moments that are too large, or that the real one lacks, and can choose the wrong order."], "values": {"filled_shells": {"V 3d": {"electrons_per_atom": 3.9, "centre_eV": -1.61, "lower_mark_eV": -3.4, "upper_mark_eV": -0.4}, "Cr 3d": {"electrons_per_atom": 5.1, "centre_eV": -1.94, "lower_mark_eV": -3.3, "upper_mark_eV": -0.6}, "Ga 4s": {"electrons_per_atom": 1.2, "centre_eV": -7.42, "lower_mark_eV": -8.4, "upper_mark_eV": -3.9}, "Ga 4p": {"electrons_per_atom": 2.8, "centre_eV": -3.1, "lower_mark_eV": -4.9, "upper_mark_eV": -0.9}}, "states_at_the_fermi_level_per_eV_per_atom": 0.71, "mean_states_per_eV_per_atom_in_ranges_from_the_fermi_level": {"−1.5 to 0 eV": 1.17, "−0.3 to 0 eV": 0.95, "0 to 0.3 eV": 0.79, "0 to 1.5 eV": 0.8}, "shares_at_the_fermi_level_percent": {"V 3d": 69, "Cr 3d": 18, "Ga 4p": 4, "the rest": 9}, "states_at_the_fermi_level_per_eV_per_atom_of_its_element": {"V 3d": 0.73, "Cr 3d": 0.77, "Ga 4s": 0.014, "Ga 4p": 0.15}}, "structure": {"cell": {"a": 9.095, "b": 4.212, "c": 5.209, "beta": 125.79}, "sites": [["V", "4i", 0.325, 0, 0.4962], ["V", "4i", 0.3412, 0, 0.0225], ["Cr", "2a", 0, 0, 0], ["Ga", "2c", 0, 0, 0.5]], "relaxed_in": "r²SCAN", "starting_structure": "a calculated one from the Alexandria database"}, "ground_state": {"method": "r²SCAN", "program": "our DFT code", "energy_above_hull_meV_per_atom": 115, "magnetic_order": "antiferromagnetic"}, "notes_on_the_results": {"notes": ["Within 1.5 eV of the Fermi level the density of states, per eV and atom and averaged over about 0.1 eV, is highest (1.69) at −1.00 eV. It stays above half of that from −2.83 to −0.08 eV, which reaches beyond those 1.5 eV. Within 1.5 eV of the Fermi level it is lowest (0.60) at +1.20 eV."]}, "run_times": {"this_property": ["Our DFT code, r²SCAN single point with density of states (12 atoms, 10×10×10 k-mesh, 17×17×17 k-mesh for the density of states, spin-polarised): 5.3 min on 16 vCPUs (AMD EPYC)."]}}